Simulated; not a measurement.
{"material": "amorphous Be₀.₇In₀.₃O₁.₁₅ on Si", "family": "amorphous insulators on silicon, germanium and other cubic channels", "design": {"channel": "Si", "host": "Be", "guest": "In", "share": 0.3, "nitrogen": 0}, "what": "one periodic stack of amorphous Be₀.₇In₀.₃O₁.₁₅ and Si(001), with two interfaces", "formula": "Be51In22O100Si88", "method": "A stack is periodic, with two abrupt interfaces on Si(001), and has no native oxide, interlayer, hydrogen or fixed charge. The insulator has just enough extra anions to take the electrons of the faces' cut bonds. The insulator was melted and quenched between the faces by the learned potential PET-MAD, with every mass set to 25 u, under restraints that keep the channel whole, its back bonds free of anions, the anions apart and the film unpolarised. Then r²SCAN relaxed it for up to about eight steps at one k-point, with the channel's inner planes held, and lined up the two sides by the potentials at their atoms. The insulator's edges are medians over 6 cells of the glass alone, which PET-MAD quenched and r²SCAN relaxed. They are from PBE0 with 1/ε∞ of exact exchange, in one snapshot of PET-MAD's zero-point and 300 K vibrations. The channel's edges are HSE06's at r²SCAN's lattice, with the valence edge raised as spin–orbit coupling raises r²SCAN's. The code is our DFT code, but for the channel's lattice and spin–orbit shift and the glass's ε∞, which are VASP's.", "check_against_measurements": {"summary": "This method failed its check, against internal photoemission from one group on 12 channels and photoemission from seven groups on silicon. Between channels, a change in the insulator's conduction edge over the channel's valence edge was 0.68 eV off (root mean square), where 0.5 was allowed and predicting no change gives 0.70. A change of insulator was 0.69 eV off for electrons, against 0.64, and 0.87 for holes, against 0.92. Without silica, both were about twice as far off as predicting no change. Against internal photoemission, the conduction edges of insulators other than silica lay 0.5 eV too low on silicon, on average, and 0.5 eV too high on germanium. Barriers for holes were 0.7 eV too high on average, and Al₂O₃'s and HfO₂'s on silicon 0.9 to 2.3 eV too high. Nine of the alloy channels weren't compared, SiGe among them. The channel's gap, which the barrier for electrons subtracts, is unchecked, as are the density, the permittivity and the bonds.", "properties": {}}, "caveats": ["The potential feels no long-range field, and it sets where the ions near the interface end up, and so the interface's dipole. Melting eight pairs again in r²SCAN moved their mean barriers by up to 0.7 eV, and the standard errors leave that out.", "A stack has a gap if r²SCAN gives it over 0.3 eV at its one k-point. The others are averaged in, and the mean is unsound if they are the majority.", "By our own rule, a cell is partly crystallised if its cations' strongest Bragg peak is over half a perfect crystal's. Glassy ones have 0.15 to 0.4 of it, and some lie between.", "The hybrid's gaps of these glasses can miss those of real films by about 2 eV either way. Silica's is 9.9 eV against a measured 8.9 (Afanas'ev and Stesmans, 2000)."], "this_stack": {"electron_barrier_ev": null, "hole_barrier_ev": null, "r2scan_gap_at_one_k_point_ev": 0.147}, "mean_of_all_stacks": {"electron_barrier_ev": null, "hole_barrier_ev": null, "percent_with_a_gap": 0.0}, "partly_crystallised": false, "strongest_bragg_peak_of_the_cations": 0.124, "mean_atom_of_the_channel_faces": {"bonds_to_insulator_anions": 2.0, "bonds_to_insulator_cations": 0.0, "bonds_along_the_face": 0.0, "share_with_under_four_bonds": 0.0}, "largest_force_left_ev_angstrom": 0.054, "quench_ps": 14.7, "structure_from_learned_potential": {"lattice_angstrom": [[10.88, 0.0, 0.0], [0.0, 10.88, 0.0], [0.0, 0.0, 31.368]], "sites_fractional": [["Si", 0.0167, 0.0224, 0.4368], ["Si", 0.2244, 0.2293, 0.4326], ["Si", 0.029, 0.5241, 0.4354], ["Si", 0.2259, 0.7411, 0.4351], ["Si", 0.5352, 0.0225, 0.4364], ["Si", 0.731, 0.241, 0.4363], ["Si", 0.5182, 0.518, 0.4336], ["Si", 0.726, 0.73, 0.4376], ["Si", 0.1246, 0.3766, 0.3897], ["Si", 0.3783, 0.1216, 0.3942], ["Si", 0.1184, 0.8782, 0.3911], ["Si", 0.3727, 0.6305, 0.3926], ["Si", 0.6218, 0.3737, 0.3905], ["Si", 0.8746, 0.1304, 0.393], ["Si", 0.6286, 0.8744, 0.3914], ["Si", 0.8739, 0.6259, 0.3943], ["Si", 0.9971, 0.2518, 0.3473], ["Si", 0.2518, 0.9986, 0.3486], ["Si", 0.9961, 0.7503, 0.3481], ["Si", 0.2537, 0.5016, 0.3476], ["Si", 0.496, 0.249, 0.3478], ["Si", 0.7538, 0.0011, 0.3482], ["Si", 0.499, 0.7527, 0.3479], ["Si", 0.7519, 0.4994, 0.3485], ["Si", 0.125, 0.125, 0.3035], ["Si", 0.375, 0.375, 0.3035], ["Si", 0.125, 0.625, 0.3035], ["Si", 0.375, 0.875, 0.3035], ["Si", 0.625, 0.125, 0.3035], ["Si", 0.875, 0.375, 0.3035], ["Si", 0.625, 0.625, 0.3035], ["Si", 0.875, 0.875, 0.3035], ["Si", 0.0, 0.0, 0.2601], ["Si", 0.25, 0.25, 0.2601], ["Si", 0.0, 0.5, 0.2601], ["Si", 0.25, 0.75, 0.2601], ["Si", 0.5, 0.0, 0.2601], ["Si", 0.75, 0.25, 0.2601], ["Si", 0.5, 0.5, 0.2601], ["Si", 0.75, 0.75, 0.2601], ["Si", 0.125, 0.375, 0.2168], ["Si", 0.375, 0.125, 0.2168], ["Si", 0.125, 0.875, 0.2168], ["Si", 0.375, 0.625, 0.2168], ["Si", 0.625, 0.375, 0.2168], ["Si", 0.875, 0.125, 0.2168], ["Si", 0.625, 0.875, 0.2168], ["Si", 0.875, 0.625, 0.2168], ["Si", 0.0, 0.25, 0.1734], ["Si", 0.25, 0.0, 0.1734], ["Si", 0.0, 0.75, 0.1734], ["Si", 0.25, 0.5, 0.1734], ["Si", 0.5, 0.25, 0.1734], ["Si", 0.75, 0.0, 0.1734], ["Si", 0.5, 0.75, 0.1734], ["Si", 0.75, 0.5, 0.1734], ["Si", 0.125, 0.125, 0.1301], ["Si", 0.375, 0.375, 0.1301], ["Si", 0.125, 0.625, 0.1301], ["Si", 0.375, 0.875, 0.1301], ["Si", 0.625, 0.125, 0.1301], ["Si", 0.875, 0.375, 0.1301], ["Si", 0.625, 0.625, 0.1301], ["Si", 0.875, 0.875, 0.1301], ["Si", 0.0037, 0.9971, 0.0843], ["Si", 0.2514, 0.2523, 0.087], ["Si", 0.0023, 0.5037, 0.0852], ["Si", 0.2487, 0.7506, 0.085], ["Si", 0.5053, 0.999, 0.0901], ["Si", 0.7539, 0.2476, 0.086], ["Si", 0.499, 0.501, 0.086], ["Si", 0.7565, 0.7486, 0.086], ["Si", 0.1356, 0.3809, 0.0425], ["Si", 0.3925, 0.134, 0.0489], ["Si", 0.1311, 0.8788, 0.0379], ["Si", 0.38, 0.6288, 0.0418], ["Si", 0.6249, 0.3748, 0.0439], ["Si", 0.8853, 0.1267, 0.0408], ["Si", 0.633, 0.8816, 0.0471], ["Si", 0.8885, 0.639, 0.039], ["Si", 0.9911, 0.2788, 0.0001], ["Si", 0.2893, 0.9991, 0.0069], ["Si", 0.0426, 0.7319, 0.9877], ["Si", 0.2474, 0.5152, 0.997], ["Si", 0.5309, 0.2247, 0.9994], ["Si", 0.739, 0.0165, 0.0014], ["Si", 0.4876, 0.7849, 0.0046], ["Si", 0.7664, 0.4906, 0.006], ["Be", 0.7618, 0.2935, 0.6356], ["O", 0.6613, 0.3423, 0.8168], ["O", 0.7802, 0.3196, 0.4764], ["In", 0.4464, 0.6241, 0.6851], ["O", 0.2062, 0.135, 0.8911], ["Be", 0.7398, 0.0546, 0.8505], ["Be", 0.4958, 0.1377, 0.8534], ["Be", 0.4955, 0.9356, 0.6807], ["Be", 0.9519, 0.6456, 0.8192], ["O", 0.9567, 0.9649, 0.4785], ["Be", 0.382, 0.1022, 0.7224], ["O", 0.7901, 0.096, 0.713], ["O", 0.5026, 0.8735, 0.8942], ["O", 0.8659, 0.1069, 0.8384], ["Be", 0.8416, 0.4298, 0.4966], ["Be", 0.4214, 0.3773, 0.7444], ["Be", 0.343, 0.2201, 0.561], ["O", 0.4071, 0.9127, 0.5493], ["O", 0.1315, 0.6272, 0.4506], ["O", 0.0309, 0.2241, 0.548], ["O", 0.0171, 0.7644, 0.9364], ["O", 0.8427, 0.9131, 0.5507], ["O", 0.0271, 0.068, 0.7795], ["O", 0.3671, 0.667, 0.9096], ["Be", 0.2524, 0.7456, 0.9008], ["Be", 0.0875, 0.473, 0.6211], ["Be", 0.1065, 0.1142, 0.5633], ["O", 0.7205, 0.5904, 0.6096], ["O", 0.6341, 0.1307, 0.4505], ["In", 0.9821, 0.155, 0.8964], ["O", 0.4272, 0.0632, 0.6769], ["Be", 0.6947, 0.478, 0.7078], ["Be", 0.9835, 0.6349, 0.6816], ["In", 0.8111, 0.6973, 0.7466], ["Be", 0.9648, 0.2986, 0.5828], ["O", 0.2236, 0.8862, 0.9109], ["O", 0.0304, 0.276, 0.9497], ["O", 0.7155, 0.6753, 0.8093], ["Be", 0.3858, 0.5207, 0.911], ["O", 0.6279, 0.0359, 0.5542], ["In", 0.1232, 0.3661, 0.5193], ["O", 0.1993, 0.159, 0.6491], ["O", 0.7467, 0.4071, 0.6681], ["In", 0.6012, 0.5155, 0.7921], ["O", 0.2459, 0.1084, 0.5562], ["O", 0.6584, 0.1856, 0.6465], ["O", 0.6383, 0.1234, 0.9901], ["O", 0.7421, 0.9096, 0.8485], ["O", 0.7904, 0.5037, 0.7463], ["Be", 0.0197, 0.6672, 0.894], ["O", 0.6839, 0.3667, 0.5921], ["Be", 0.3062, 0.9868, 0.5723], ["O", 0.4941, 0.9557, 0.4808], ["Be", 0.1382, 0.028, 0.6388], ["Be", 0.964, 0.1747, 0.8065], ["Be", 0.2724, 0.8801, 0.7612], ["In", 0.7128, 0.7614, 0.6543], ["In", 0.8463, 0.367, 0.8349], ["O", 0.7643, 0.4999, 0.8747], ["O", 0.5528, 0.7446, 0.9608], ["In", 0.6899, 0.8601, 0.9141], ["Be", 0.0635, 0.8914, 0.9094], ["O", 0.3602, 0.9919, 0.7543], ["Be", 0.2161, 0.7047, 0.8231], ["O", 0.2659, 0.3082, 0.4751], ["Be", 0.1829, 0.0352, 0.9306], ["O", 0.4617, 0.711, 0.511], ["O", 0.4393, 0.2591, 0.8649], ["In", 0.5893, 0.2084, 0.5748], ["O", 0.3843, 0.8895, 0.9924], ["In", 0.1273, 0.4684, 0.8488], ["O", 0.53, 0.4803, 0.9046], ["O", 0.4171, 0.8173, 0.6761], ["Be", 0.1295, 0.8556, 0.6939], ["O", 0.0314, 0.0243, 0.5957], ["Be", 0.8537, 0.8942, 0.5017], ["O", 0.0143, 0.4372, 0.579], ["Be", 0.6629, 0.4673, 0.6324], ["O", 0.6661, 0.6877, 0.8929], ["Be", 0.3404, 0.5463, 0.7733], ["Be", 0.0788, 0.7225, 0.6237], ["O", 0.3913, 0.2452, 0.7251], ["O", 0.9813, 0.7374, 0.7833], ["O", 0.6398, 0.9353, 0.6887], ["O", 0.0254, 0.2802, 0.8442], ["O", 0.2978, 0.4311, 0.8739], ["O", 0.2789, 0.8206, 0.4733], ["In", 0.4989, 0.268, 0.6702], ["Be", 0.3308, 0.0994, 0.6388], ["O", 0.7767, 0.7939, 0.4797], ["O", 0.4625, 0.4672, 0.4803], ["O", 0.2571, 0.092, 0.9677], ["O", 0.8782, 0.3857, 0.9955], ["In", 0.3098, 0.2693, 0.9229], ["Be", 0.3846, 0.3686, 0.8402], ["O", 0.1582, 0.6877, 0.8673], ["O", 0.6264, 0.1178, 0.8686], ["O", 0.4546, 0.2344, 0.5276], ["Be", 0.6737, 0.496, 0.5646], ["O", 0.7319, 0.5208, 0.9563], ["O", 0.8855, 0.27, 0.7739], ["In", 0.9278, 0.9178, 0.8095], ["O", 0.4522, 0.6376, 0.7862], ["In", 0.894, 0.602, 0.5785], ["In", 0.8908, 0.4328, 0.927], ["Be", 0.6541, 0.5553, 0.9118], ["Be", 0.4357, 0.7651, 0.8009], ["O", 0.6273, 0.6166, 0.4486], ["O", 0.2053, 0.6008, 0.79], ["O", 0.2984, 0.8198, 0.8095], ["Be", 0.3895, 0.3454, 0.5038], ["O", 0.3671, 0.6655, 0.6175], ["O", 0.8885, 0.2332, 0.6168], ["O", 0.0561, 0.2919, 0.701], ["O", 0.0031, 0.7647, 0.5852], ["Be", 0.4817, 0.9993, 0.7838], ["O", 0.7886, 0.512, 0.5322], ["Be", 0.7262, 0.9487, 0.5806], ["O", 0.5379, 0.8616, 0.8058], ["Be", 0.4817, 0.7472, 0.9169], ["Be", 0.72, 0.0564, 0.6646], ["O", 0.5856, 0.3875, 0.7332], ["O", 0.3605, 0.5032, 0.7249], ["In", 0.3652, 0.4724, 0.6018], ["O", 0.5094, 0.4548, 0.6466], ["Be", 0.4892, 0.5748, 0.513], ["O", 0.3993, 0.4123, 0.7947], ["Be", 0.3984, 0.8374, 0.4983], ["In", 0.616, 0.3075, 0.8942], ["O", 0.0364, 0.5241, 0.9049], ["O", 0.4097, 0.209, 0.6095], ["O", 0.2774, 0.9592, 0.6203], ["O", 0.8109, 0.2759, 0.9009], ["In", 0.6928, 0.2347, 0.7578], ["O", 0.2953, 0.3805, 0.5491], ["O", 0.023, 0.5919, 0.6367], ["In", 0.4988, 0.7404, 0.5747], ["O", 0.1685, 0.7759, 0.655], ["Be", 0.1606, 0.2882, 0.6642], ["O", 0.9734, 0.5042, 0.8093], ["O", 0.5314, 0.5356, 0.5582], ["Be", 0.517, 0.9902, 0.5284], ["In", 0.9869, 0.1155, 0.7167], ["O", 0.7974, 0.0049, 0.6251], ["O", 0.0461, 0.5887, 0.7217], ["O", 0.0393, 0.013, 0.9345], ["In", 0.2381, 0.9818, 0.85], ["O", 0.9084, 0.6931, 0.8622], ["O", 0.8799, 0.7316, 0.6852], ["O", 0.2001, 0.4083, 0.6382], ["O", 0.599, 0.0678, 0.7644], ["In", 0.9708, 0.4235, 0.7414], ["O", 0.9857, 0.4583, 0.4819], ["O", 0.1208, 0.1293, 0.4493], ["O", 0.0732, 0.9797, 0.6815], ["O", 0.7636, 0.8806, 0.7665], ["Be", 0.6835, 0.8281, 0.8084], ["Be", 0.9026, 0.0903, 0.6122], ["Be", 0.6983, 0.9849, 0.7353], ["O", 0.6405, 0.8359, 0.6004], ["Be", 0.1081, 0.6816, 0.7552], ["Be", 0.5043, 0.9221, 0.8503], ["O", 0.3098, 0.4501, 0.955], ["O", 0.0548, 0.9277, 0.8576], ["O", 0.1727, 0.8095, 0.7381], ["O", 0.6383, 0.6302, 0.7002], ["Be", 0.9599, 0.8996, 0.5767], ["O", 0.7848, 0.9533, 0.9578], ["Be", 0.3032, 0.8192, 0.643], ["O", 0.4234, 0.0333, 0.8334], ["O", 0.1436, 0.6198, 0.9847], ["O", 0.487, 0.2571, 0.951], ["Be", 0.7688, 0.6446, 0.8601]]}, "structure_after_r2scan": {"lattice_angstrom": [[10.88, 0.0, 0.0], [0.0, 10.88, 0.0], [0.0, 0.0, 31.368]], "sites_fractional": [["Si", 0.0119, 0.0177, 0.4355], ["Si", 0.2193, 0.2237, 0.4304], ["Si", 0.0251, 0.5185, 0.4336], ["Si", 0.2216, 0.7345, 0.4341], ["Si", 0.5304, 0.0152, 0.4358], ["Si", 0.7254, 0.2339, 0.4349], ["Si", 0.5151, 0.5126, 0.4316], ["Si", 0.7227, 0.7234, 0.4361], ["Si", 0.1219, 0.3727, 0.3884], ["Si", 0.3757, 0.1169, 0.394], ["Si", 0.1161, 0.8742, 0.3909], ["Si", 0.3703, 0.6271, 0.3923], ["Si", 0.619, 0.3686, 0.3896], ["Si", 0.8711, 0.1264, 0.3925], ["Si", 0.6257, 0.8699, 0.391], ["Si", 0.8712, 0.6214, 0.3934], ["Si", 0.9938, 0.2482, 0.3466], ["Si", 0.2489, 0.9956, 0.3481], ["Si", 0.9944, 0.7477, 0.3475], ["Si", 0.2515, 0.4995, 0.347], ["Si", 0.4931, 0.2451, 0.3472], ["Si", 0.7508, 0.9981, 0.3478], ["Si", 0.4966, 0.7497, 0.3474], ["Si", 0.7492, 0.4962, 0.3478], ["Si", 0.125, 0.125, 0.3035], ["Si", 0.375, 0.375, 0.3035], ["Si", 0.125, 0.625, 0.3035], ["Si", 0.375, 0.875, 0.3035], ["Si", 0.625, 0.125, 0.3035], ["Si", 0.875, 0.375, 0.3035], ["Si", 0.625, 0.625, 0.3035], ["Si", 0.875, 0.875, 0.3035], ["Si", 0.0, 0.0, 0.2601], ["Si", 0.25, 0.25, 0.2601], ["Si", 0.0, 0.5, 0.2601], ["Si", 0.25, 0.75, 0.2601], ["Si", 0.5, 0.0, 0.2601], ["Si", 0.75, 0.25, 0.2601], ["Si", 0.5, 0.5, 0.2601], ["Si", 0.75, 0.75, 0.2601], ["Si", 0.125, 0.375, 0.2168], ["Si", 0.375, 0.125, 0.2168], ["Si", 0.125, 0.875, 0.2168], ["Si", 0.375, 0.625, 0.2168], ["Si", 0.625, 0.375, 0.2168], ["Si", 0.875, 0.125, 0.2168], ["Si", 0.625, 0.875, 0.2168], ["Si", 0.875, 0.625, 0.2168], ["Si", 0.0, 0.25, 0.1734], ["Si", 0.25, 0.0, 0.1734], ["Si", 0.0, 0.75, 0.1734], ["Si", 0.25, 0.5, 0.1734], ["Si", 0.5, 0.25, 0.1734], ["Si", 0.75, 0.0, 0.1734], ["Si", 0.5, 0.75, 0.1734], ["Si", 0.75, 0.5, 0.1734], ["Si", 0.125, 0.125, 0.1301], ["Si", 0.375, 0.375, 0.1301], ["Si", 0.125, 0.625, 0.1301], ["Si", 0.375, 0.875, 0.1301], ["Si", 0.625, 0.125, 0.1301], ["Si", 0.875, 0.375, 0.1301], ["Si", 0.625, 0.625, 0.1301], ["Si", 0.875, 0.875, 0.1301], ["Si", 0.0023, 0.9965, 0.0839], ["Si", 0.2503, 0.2525, 0.0871], ["Si", 0.0005, 0.5034, 0.0849], ["Si", 0.2471, 0.7502, 0.0847], ["Si", 0.5049, 0.9988, 0.0897], ["Si", 0.7527, 0.2467, 0.0858], ["Si", 0.4974, 0.5011, 0.0862], ["Si", 0.7555, 0.7491, 0.0856], ["Si", 0.1312, 0.3781, 0.0421], ["Si", 0.387, 0.1306, 0.0486], ["Si", 0.1258, 0.8751, 0.0368], ["Si", 0.3762, 0.6259, 0.0413], ["Si", 0.6194, 0.3715, 0.0441], ["Si", 0.881, 0.1233, 0.0399], ["Si", 0.6304, 0.8797, 0.0459], ["Si", 0.8831, 0.6351, 0.0378], ["Si", 0.9857, 0.2765, 0.9997], ["Si", 0.2841, 0.9957, 0.0063], ["Si", 0.0363, 0.7255, 0.987], ["Si", 0.2414, 0.5127, 0.9968], ["Si", 0.5254, 0.2213, 0.9999], ["Si", 0.7334, 0.0154, 0.9996], ["Si", 0.4819, 0.7832, 0.0048], ["Si", 0.7593, 0.4858, 0.0057], ["Be", 0.7535, 0.2808, 0.6341], ["O", 0.6476, 0.3326, 0.8151], ["O", 0.7735, 0.3113, 0.4756], ["In", 0.4321, 0.6125, 0.6816], ["O", 0.1944, 0.1263, 0.8903], ["Be", 0.726, 0.0443, 0.8509], ["Be", 0.482, 0.1302, 0.8528], ["Be", 0.4846, 0.9275, 0.6785], ["Be", 0.9428, 0.6333, 0.817], ["O", 0.952, 0.9609, 0.4777], ["Be", 0.3663, 0.0939, 0.7205], ["O", 0.7762, 0.0849, 0.7119], ["O", 0.4866, 0.8637, 0.8919], ["O", 0.8518, 0.0971, 0.8383], ["Be", 0.8345, 0.4233, 0.4943], ["Be", 0.4047, 0.3669, 0.7435], ["Be", 0.3322, 0.2117, 0.5582], ["O", 0.3986, 0.9, 0.549], ["O", 0.127, 0.6207, 0.4496], ["O", 0.0223, 0.2149, 0.5463], ["O", 0.0068, 0.7561, 0.9352], ["O", 0.8349, 0.9069, 0.5492], ["O", 0.0112, 0.0545, 0.7791], ["O", 0.3494, 0.6598, 0.9106], ["Be", 0.2338, 0.7355, 0.9009], ["Be", 0.0772, 0.4634, 0.6201], ["Be", 0.0968, 0.1038, 0.5606], ["O", 0.7138, 0.577, 0.6085], ["O", 0.6294, 0.123, 0.4499], ["In", 0.9696, 0.1473, 0.8969], ["O", 0.4158, 0.0557, 0.6752], ["Be", 0.6821, 0.4651, 0.7067], ["Be", 0.9711, 0.6237, 0.68], ["In", 0.797, 0.6877, 0.7453], ["Be", 0.9562, 0.2885, 0.5813], ["O", 0.2114, 0.8776, 0.9101], ["O", 0.0243, 0.2697, 0.9489], ["O", 0.7018, 0.6666, 0.808], ["Be", 0.3733, 0.5136, 0.9113], ["O", 0.6174, 0.025, 0.5544], ["In", 0.1139, 0.3555, 0.5163], ["O", 0.1873, 0.1514, 0.6484], ["O", 0.7373, 0.3942, 0.6671], ["In", 0.5894, 0.5054, 0.7925], ["O", 0.2369, 0.0978, 0.554], ["O", 0.6488, 0.1729, 0.6447], ["O", 0.634, 0.1237, 0.9881], ["O", 0.7264, 0.9001, 0.8473], ["O", 0.7773, 0.494, 0.7447], ["Be", 0.0076, 0.6591, 0.8926], ["O", 0.6783, 0.3539, 0.5906], ["Be", 0.2971, 0.9768, 0.5705], ["O", 0.4882, 0.9454, 0.4801], ["Be", 0.1249, 0.0224, 0.6375], ["Be", 0.9485, 0.1618, 0.8061], ["Be", 0.2571, 0.8718, 0.7604], ["In", 0.7022, 0.7481, 0.6524], ["In", 0.8324, 0.3544, 0.8345], ["O", 0.7546, 0.4906, 0.8725], ["O", 0.5405, 0.7426, 0.9591], ["In", 0.6728, 0.8503, 0.9149], ["Be", 0.0512, 0.8831, 0.9092], ["O", 0.3442, 0.9833, 0.7523], ["Be", 0.2034, 0.6943, 0.8219], ["O", 0.2597, 0.3028, 0.4733], ["Be", 0.1719, 0.0279, 0.9301], ["O", 0.4553, 0.6991, 0.5099], ["O", 0.4258, 0.2509, 0.8651], ["In", 0.5794, 0.1991, 0.5729], ["O", 0.3806, 0.8885, 0.9905], ["In", 0.1127, 0.4544, 0.8494], ["O", 0.5177, 0.4753, 0.9029], ["O", 0.4055, 0.8099, 0.6728], ["Be", 0.113, 0.8482, 0.6928], ["O", 0.0228, 0.0151, 0.594], ["Be", 0.8489, 0.8881, 0.4999], ["O", 0.0045, 0.4267, 0.5783], ["Be", 0.6555, 0.4545, 0.631], ["O", 0.6658, 0.6792, 0.8927], ["Be", 0.3272, 0.5363, 0.773], ["Be", 0.0703, 0.7148, 0.6218], ["O", 0.3747, 0.2367, 0.7231], ["O", 0.9679, 0.7263, 0.781], ["O", 0.6278, 0.9248, 0.6865], ["O", 0.0124, 0.2686, 0.8433], ["O", 0.2841, 0.4232, 0.8734], ["O", 0.2703, 0.8118, 0.4738], ["In", 0.4939, 0.2571, 0.6704], ["Be", 0.3194, 0.097, 0.637], ["O", 0.773, 0.7864, 0.4787], ["O", 0.4578, 0.4572, 0.478], ["O", 0.2496, 0.0861, 0.9662], ["O", 0.8716, 0.3821, 0.9938], ["In", 0.2965, 0.2602, 0.9244], ["Be", 0.3694, 0.3589, 0.84], ["O", 0.1456, 0.6779, 0.8659], ["O", 0.6122, 0.1092, 0.8679], ["O", 0.4465, 0.2249, 0.5256], ["Be", 0.6673, 0.483, 0.5628], ["O", 0.7187, 0.5123, 0.9558], ["O", 0.8716, 0.2575, 0.7731], ["In", 0.9128, 0.9043, 0.8103], ["O", 0.4389, 0.6249, 0.7886], ["In", 0.8863, 0.5932, 0.5762], ["In", 0.8769, 0.4254, 0.9264], ["Be", 0.6405, 0.5504, 0.912], ["Be", 0.422, 0.7547, 0.8011], ["O", 0.6236, 0.6101, 0.4477], ["O", 0.1923, 0.593, 0.788], ["O", 0.2844, 0.8106, 0.8081], ["Be", 0.3835, 0.3363, 0.501], ["O", 0.361, 0.6393, 0.616], ["O", 0.8807, 0.221, 0.6156], ["O", 0.0434, 0.281, 0.7014], ["O", 0.9955, 0.7562, 0.583], ["Be", 0.4665, 0.9905, 0.7818], ["O", 0.781, 0.5029, 0.5307], ["Be", 0.7174, 0.9375, 0.5792], ["O", 0.523, 0.8529, 0.8039], ["Be", 0.4543, 0.7494, 0.919], ["Be", 0.71, 0.0444, 0.663], ["O", 0.5734, 0.3741, 0.7314], ["O", 0.3509, 0.4963, 0.7243], ["In", 0.3572, 0.4489, 0.601], ["O", 0.5028, 0.4397, 0.645], ["Be", 0.4849, 0.5628, 0.5111], ["O", 0.3812, 0.3993, 0.7936], ["Be", 0.3919, 0.8256, 0.4973], ["In", 0.6009, 0.298, 0.8965], ["O", 0.0215, 0.5165, 0.9037], ["O", 0.398, 0.2039, 0.608], ["O", 0.2663, 0.9552, 0.619], ["O", 0.7978, 0.2667, 0.9008], ["In", 0.679, 0.2238, 0.7576], ["O", 0.2847, 0.3662, 0.5477], ["O", 0.0148, 0.5848, 0.635], ["In", 0.4891, 0.7231, 0.574], ["O", 0.1577, 0.7725, 0.6534], ["Be", 0.1479, 0.2793, 0.6645], ["O", 0.9627, 0.4919, 0.8077], ["O", 0.5261, 0.5205, 0.5561], ["Be", 0.5096, 0.976, 0.528], ["In", 0.9715, 0.1054, 0.7168], ["O", 0.7892, 0.9925, 0.6241], ["O", 0.0339, 0.5774, 0.72], ["O", 0.0288, 0.0052, 0.9343], ["In", 0.2255, 0.9735, 0.8498], ["O", 0.8994, 0.685, 0.8593], ["O", 0.868, 0.7209, 0.6838], ["O", 0.1877, 0.3972, 0.638], ["O", 0.5829, 0.0575, 0.7615], ["In", 0.958, 0.4134, 0.7411], ["O", 0.9789, 0.4521, 0.4801], ["O", 0.1159, 0.1252, 0.4482], ["O", 0.0588, 0.9729, 0.68], ["O", 0.7489, 0.8707, 0.765], ["Be", 0.669, 0.819, 0.8072], ["Be", 0.8933, 0.0786, 0.6107], ["Be", 0.6846, 0.9745, 0.7336], ["O", 0.6334, 0.8208, 0.5981], ["Be", 0.0959, 0.6706, 0.7534], ["Be", 0.4915, 0.915, 0.8485], ["O", 0.3006, 0.4438, 0.9545], ["O", 0.0425, 0.9175, 0.8572], ["O", 0.1586, 0.8011, 0.7364], ["O", 0.624, 0.6193, 0.698], ["Be", 0.9518, 0.8902, 0.5747], ["O", 0.773, 0.9531, 0.9546], ["Be", 0.2882, 0.8269, 0.6439], ["O", 0.41, 0.0262, 0.8315], ["O", 0.1407, 0.6172, 0.9816], ["O", 0.4769, 0.2528, 0.9513], ["Be", 0.7608, 0.6356, 0.8591]]}, "definitions": "The barrier for holes is the channel's valence edge less the insulator's, and that for electrons is the insulator's conduction edge less the channel's. By our own rule, the glass's valence edge passes over one filled level for every 20 anions, which in oxides usually puts it 0.2 to 0.7 eV under the highest, and with nitrogen can put it further. Its conduction edge passes over up to as many empty levels that are spread over fewer than ten atoms.", "notes_on_the_results": {"why_null": "Most of this design's stacks have no gap, so charge can cross their interfaces and pin the line-up. The mean barriers are left null, as are those of each stack with no gap."}, "run_times": ["r²SCAN and HSE06 on the channel's crystal in our DFT code (8 atoms): 26 s on 16 vCPUs (Intel Xeon).", "melt, quench and vibrations of the glass with PET-MAD, 6 runs (142 atoms): 2,126 to 3,503 s each on 4 vCPUs (AMD EPYC, Intel Xeon).", "r²SCAN relaxation of the glass in our DFT code, 6 runs (142 atoms): 213 to 849 s each on 16 vCPUs (AMD EPYC).", "levels of the glass in our DFT code, once with HSE06 and twice with dielectric-dependent PBE0, 6 runs (142 atoms): 196 to 513 s each on 16 vCPUs (AMD EPYC).", "melt and quench of the insulator on the channel with PET-MAD, 10 runs (261 atoms): 742 to 6,594 s each on 16 vCPUs (AMD EPYC, Intel Xeon).", "r²SCAN relaxation of the stack in our DFT code, 10 runs (261 atoms): 170 to 420 s each on 16 vCPUs (AMD EPYC, Intel Xeon)."]}